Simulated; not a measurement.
{"formula": "LuScIn", "space_group": "P6_3/mmc", "property": "optical response and colour of a metal", "method": {"name": "r²SCAN", "program": "dft", "known_error": "In our tests on 21 metals, its reflectance near 633 nm missed the measured one by 4 percentage points in the median, but by 19 to 28 in copper, TiN and AuAl₂, and in an earlier test by 38 in VN."}, "notes": ["The spectrum is that of independent particles, without local fields or spin–orbit coupling. The free electrons' damping isn't calculated, but taken as 0.1 eV. The transitions between bands are smeared by 0.1 eV, and their lifetimes, which would smooth peaks and dips, are left out.", "A reflectance is a flat surface's at normal incidence, and the colour is that of its mirror reflection in daylight. They and ε are means over polarisations. The film is free-standing and has that mean ε, and the sunlight is AM1.5G. The sphere is far smaller than the wavelength, and a value for a range is a mean over photon energy.", "These are the figures of the magnetic order that is given, and can change much with that order. The plasma energy and colour can be far off if the moments are false.", "The lowest plasmon is taken as the first energy at which ε₁ rises through zero with an ε₂ under 2, or under 5 if that zero is sharp. The strongest peak of energy loss can lie far higher. Over 8 eV ε₁ often grazes zero, so the plasmon can be many eV wide, and another zero could have counted. Its energy hasn't been tested against measurement."], "caution": "The crystal's structure or ground state is in some doubt; see the notes after the results.", "structure": {"cell": {"a": 5.107, "c": 6.492}, "sites": [["Lu", "2a", 0, 0, 0], ["Sc", "2c", "1/3", "2/3", 0.25], ["In", "2d", "1/3", "2/3", 0.75]], "relaxed_in": "r²SCAN", "starting_structure": "a calculated one from the Open Quantum Materials Database"}, "values": {"unscreened_plasma_energy_of_free_electrons_eV": 3.03, "least_unscreened_plasma_energy_over_polarisations_eV": 2.75, "polarisation_of_plasmon_and_onset": "along c", "lowest_plasmon_eV": 13.32, "interband_onset_eV": null, "reflectance_percent": {"450 nm": 44, "550 nm": 50, "633 nm": 55, "650 nm": 56}, "permittivity_at_633_nm": {"ε1": -3.2, "ε2": 17}, "interband_ε2": {"0.5 eV": 19, "0.75 eV": 18, "1 eV": 26, "1.25 eV": 35, "1.5 eV": 29, "2 eV": 16, "3 eV": 11, "5 eV": 8.3}, "plasmonic_quality_−ε1/ε2_at_633_nm": 0.19, "colour_CIELAB": {"L*": 76, "a*": 1, "b*": 7, "C*": 7}, "sunlight_absorbed_by_an_opaque_piece_percent": 46, "daylight_through_a_10_nm_film_percent": 31, "width_of_hyperbolic_range_eV": 0.0, "absorption_of_a_small_sphere_in_water_um2_per_um3": {"400 to 700 nm": 20, "700 to 1350 nm": 4.6}, "mean_interband_ε2_from_800_to_2500_nm": 25}, "ground_state": {"method": "r²SCAN", "program": "dft", "energy_above_hull_meV_per_atom": 0, "magnetic_order": "ferromagnetic", "kind_of_order_is_decided_in_this_method": false}, "notes_on_the_results": {"notes": ["The free electrons' plasma energy is 3.03 eV (2.8 across c and 3.5 along c). The plasmon is given for light polarised along c, where the crystal conducts best. That polarisation's ε₁ first rises through zero at 0.69 eV, but with an ε₂ of 19 that is too damped to count as a plasmon. The lowest zero that is sharp, or has little loss, is the plasmon at 13.32 eV.", "Up to 8 eV, the mean ε₂ of the transitions between bands has local peaks of 36 at 1.2 eV and 9.4 at 5.5 eV. For light polarised along c, the ε₂ of the transitions between bands is already over 1 at 0.3 eV, the lowest energy that is looked at, so no onset is given. A clear window, in which it stays under 1 just above the plasmon, is looked for only where the plasmon lies under 5 eV.", "At 633 nm, depending on the polarisation, it reflects 56% across c and 52% along c, a contrast of 4 points.", "The absorption of a small sphere of it in water has no strong, clear peak between 0.5 and 5 eV, but rises to 47 μm² per μm³ by 5 eV. The sphere's plasmon needs ε₁ near −3.5 and a small ε₂.", "From 3.71 eV to 4.35 eV, ε₁ is negative for one polarisation and positive for another, and that is the widest of several such stretches. But to count as hyperbolic it has to be larger in size than ε₂ in both, and no such range is 0.05 eV wide. Within that stretch it comes nearest at 4.20 eV, where ε is 1.1 + 6.9i across c and −0.85 + 6.6i along c.", "The remaining notes are on the crystal's structure and ground state.", "The magnetic order is undecided, since the lowest states are too close to rank with confidence. DFT often gives a metal weak moments that the real one lacks, so this one's may not be real."]}, "run_times": {"this_property": ["r²SCAN single point with independent-particle optics (6 atoms, 1,152 k-points, 114 bands, k·p interpolation between the k-points, spin-polarised): 4.5 min on 4 vCPUs (Intel Xeon)."]}}